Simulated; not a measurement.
{"material": "amorphous Ti₅₁Bi₄₀Nb₉ oxide", "nominal_atomic_percent": {"Bi": 14.06, "Nb": 3.16, "O": 64.85, "Ti": 17.93}, "how_its_cells_were_made": "The learned potential PET-MAD-S 1.6 cooled 6 melts of about 100 atoms (starting temperature 3400 to 3800 K) at 76 to 84 K/ps, with its pressure corrected to DFT's, to 45% of their starting temperature, and then to 300 K in a few ps. VASP, in r²SCAN+rVV10 without spin, then relaxed each glass's atoms and volume at 0 K. Springs kept the hot anions from pairing. So fast a quench leaves more disorder than a real glass has, and the composition may really crystallise or unmix.", "cell": "Number 2 of 5. One cell's values scatter about the glass's.", "atoms_in_the_cell": {"Bi": 15, "Nb": 3, "O": 66, "Ti": 18}, "structure": {"method": "A learned potential's quench, last relaxed in r²SCAN+rVV10 by our DFT code.", "cubic_cell_side_angstrom": 11.112, "positions_angstrom": {"Bi": [[10.35, 3.25, 4.92], [3.17, 9.53, 1.51], [7.15, 6.16, 7.52], [8.66, 1.57, 1.36], [8.34, 8.49, 5.1], [0.76, 7.07, 3.87], [10.19, 9.4, 8.15], [0.8, 7.55, 11.07], [9.73, 9.18, 2.0], [4.14, 7.18, 9.91], [10.82, 1.74, 8.47], [1.55, 0.64, 5.55], [6.9, 2.48, 9.29], [2.66, 10.31, 8.78], [3.07, 4.28, 5.39]], "Nb": [[9.98, 4.99, 2.1], [6.33, 10.79, 3.85], [4.76, 7.57, 5.16]], "O": [[3.73, 3.01, 3.81], [2.48, 5.02, 2.83], [4.5, 10.18, 7.64], [11.1, 4.99, 3.72], [10.05, 4.4, 6.67], [4.64, 5.94, 0.83], [8.05, 9.9, 6.9], [0.14, 4.74, 9.07], [8.53, 5.13, 3.59], [5.41, 1.15, 4.56], [6.67, 8.21, 8.4], [1.79, 10.7, 3.33], [0.35, 7.61, 8.44], [4.62, 5.94, 4.02], [7.36, 9.66, 0.63], [1.15, 2.22, 2.79], [6.53, 0.88, 7.06], [4.27, 2.9, 6.54], [0.58, 9.56, 1.2], [5.45, 10.58, 2.11], [2.89, 7.87, 5.3], [6.92, 7.17, 11.05], [7.05, 1.47, 2.77], [5.0, 8.8, 0.24], [6.46, 4.45, 10.22], [5.67, 9.36, 5.15], [6.68, 3.72, 7.37], [6.84, 6.67, 5.13], [2.31, 6.05, 10.4], [10.34, 8.68, 4.06], [6.54, 1.39, 0.15], [6.24, 4.09, 2.08], [1.37, 2.93, 5.63], [8.12, 2.26, 5.62], [2.6, 3.63, 0.46], [10.54, 0.89, 6.21], [4.9, 6.8, 6.76], [8.86, 0.98, 8.21], [11.06, 4.75, 0.49], [7.3, 9.03, 3.06], [0.71, 6.47, 6.19], [9.23, 8.73, 9.96], [2.58, 8.65, 10.61], [1.31, 9.67, 6.83], [3.02, 8.01, 8.17], [6.13, 3.7, 4.54], [8.55, 5.14, 0.7], [2.27, 7.45, 1.85], [1.93, 0.8, 0.66], [9.11, 7.05, 6.8], [4.11, 0.1, 10.72], [9.65, 3.12, 2.33], [10.08, 0.26, 2.39], [6.75, 6.58, 2.32], [1.98, 2.38, 9.65], [9.2, 2.95, 10.05], [4.53, 2.3, 9.43], [2.79, 4.39, 8.37], [8.97, 5.77, 8.96], [0.19, 10.93, 9.21], [8.04, 10.89, 4.62], [4.61, 8.09, 2.78], [4.18, 2.18, 1.62], [6.61, 10.44, 9.51], [10.48, 6.92, 2.03], [2.37, 1.1, 7.5]], "Ti": [[2.58, 3.24, 2.31], [9.65, 4.66, 10.24], [10.46, 5.93, 7.5], [3.73, 6.34, 2.32], [8.51, 0.66, 6.41], [6.8, 5.35, 3.75], [6.26, 8.27, 1.7], [5.85, 10.87, 0.19], [6.28, 2.55, 6.06], [5.52, 2.6, 2.99], [6.59, 5.35, 0.63], [3.33, 2.63, 8.14], [6.24, 10.14, 7.73], [1.76, 4.36, 9.93], [0.86, 0.44, 2.12], [1.75, 7.9, 6.96], [3.28, 1.83, 11.02], [7.46, 8.67, 10.09]]}}, "density": {"method": "The volume that VASP's r²SCAN+rVV10 gave after the learned potential's quench.", "known_error": "It was 4% from the measured density (root mean square) in 45 oxide glasses and dense films.", "g_per_cm3": 6.45}, "thermal_conductivity": {"method": "Calculated by the harmonic theory of Allen and Feldman, in r²SCAN+rVV10 without spin, by our plane-wave PAW DFT code. That relaxed the cell's atoms again at its volume, to 0.003 eV/Å, and found its force constants by perturbation theory, at 500 eV and Γ. They were interpolated to 4×4×4 wavevectors, with the long-ranged forces of the Born charges. A mode's diffusivity sums its couplings to the others by the heat flux, and we gave that sum's delta function a Gaussian's standard deviation of 1 meV, which is four spacings of the lower half of the modes. The modes have Bose–Einstein statistics, and the structure is frozen at every temperature. Anharmonicity, the long free paths of sound waves, any electrons' heat and a film's interfaces are left out.", "known_error": "It usually reads low, and it failed its check on films. For about 55 bulk oxide glasses at room temperature, it gave a median 0.8 of the measured value, and 0.65 to 1.1 for eight in ten. About a quarter of those were measured as diffusivities, which we multiplied by our own heat capacities. For 19 oxide and nitride films the median was 0.8 too, but that range was 0.5 to 1.6, and it predicted the changes between one laboratory's films no better than assuming none. In–Zn and In–Ga–Zn oxides read 0.45 to 0.75, and no oxide of Hf or Zr could be checked. Other temperatures are nearly unchecked, and the cold values can be much lower still, as Si₃N₄'s was at 100 K.", "at_300_k_w_per_m_k": 0.841, "along_x_y_and_z_at_300_k_w_per_m_k": [0.784, 0.865, 0.873], "by_temperature_w_per_m_k": {"100 K": 0.389, "150 K": 0.561, "200 K": 0.687, "250 K": 0.777, "300 K": 0.841, "400 K": 0.92, "500 K": 0.963, "600 K": 0.989}}, "dielectric_response": {"method": "Perturbation theory in r²SCAN+rVV10 by our DFT code, on a shifted 2×2×2 mesh, with the ions' part from the harmonic modes at Γ. One soft mode can dominate that part in a cell.", "known_error": "These weren't themselves checked against measurements. In 356 oxide cells both constants were a median 2% above those of a method in VASP, whose static constant erred by about 25% against measured oxides. That one was 1.6 to 1.8 times too high for five of nine films with much La or Zr, and only 0.4 to 0.6 of the four highest measured constants, those of Nb₂O₅, SrTa₂O₆, LaLuO₃ and a bismuth borate.", "electronic_dielectric_constant": 5.64, "static_dielectric_constant": 50.0, "mean_born_charges_e": {"Bi": 4.6, "Nb": 6.56, "O": -2.75, "Ti": 5.14}}, "notes_on_the_results": {"remarks": ["One melt gave no relaxation. The relaxation stalled."]}, "run_times": ["r²SCAN+rVV10 relaxation, perturbation theory with a field and Allen–Feldman sums in our DFT code (102 atoms): 668 s on 16 vCPUs (AMD EPYC)."]}